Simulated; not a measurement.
{"formula": "RbRu(NH3)6(ClO4)2Cl2", "space_group": "R-3", "property": "relaxed structure and formation energy", "method": {"name": "r²SCAN+rVV10", "program": "dft", "known_error": "On layered crystals in our tests, it missed measured formation enthalpies by 0.08 eV per atom and volumes by 1.9% on average. Its competing phases and elements may have used any of our builds. Put on one zero, their energies agreed within 0.13 meV per atom in nine of ten, but about one magnetic run in fifty ended in another state."}, "notes": ["The hull is built from a list of measured and predicted phases of these elements, in the same method. Most of those were relaxed by a learned potential and then loosely by DFT, which in a few left the potential's cell as it was.", "In our tests the cohesive energies of 22 transition metals missed by 0.4 eV per atom on average, and a compound carries its elements' errors in proportion.", "The formation energy leaves out zero-point energy, which matters with so much hydrogen, and in our tests those of compounds rich in N–H bonds lay 0.06 to 0.19 eV per atom below their measured enthalpies.", "A label such as O1 counts that element's sites, in the structure's order.", "Without a U, the gap in r²SCAN+rVV10 of a compound with moments on an open d shell can be several times too narrow.", "The calculation leaves out spin–orbit coupling, which is strong on Ru, and can change or remove the moments, and with them the order and any gap.", "r²SCAN+rVV10 can choose the wrong magnetic order, or give one to a crystal that really has none."], "caution": "Some of these results are doubtful; see the notes after them.", "structure": {"cell": {"a": 7.05, "c": 27.145}, "sites": [["Rb", "3a", 0, 0, 0], ["Ru", "3b", 0, 0, 0.5], ["O", "6c", 0, 0, 0.3681], ["O", "18f", 0.0853, 0.2216, 0.7034], ["N", "18f", 0.0479, 0.5499, 0.1234], ["H", "18f", -0.0065, 0.683, 0.4447], ["H", "18f", 0.0431, 0.4632, 0.0929], ["H", "18f", 0.0855, 0.5502, 0.8554], ["Cl", "6c", 0, 0, 0.1226], ["Cl", "6c", 0, 0, 0.3148]], "relaxed_in": "r²SCAN+rVV10", "before_relaxation": {"source": "a measured one from the Crystallography Open Database", "space_group": "R-3", "cell": {"a": 7.09, "c": 27.351}, "sites": [["Rb", "3a", 0, 0, 0], ["Ru", "3b", 0, 0, 0.5], ["O", "6c", 0, 0, 0.3672], ["O", "18f", 0.0855, 0.2201, 0.7035], ["N", "18f", 0.053, 0.5542, 0.123], ["H", "18f", 0.006, 0.696, 0.4495], ["H", "18f", 0.0573, 0.4907, 0.0963], ["H", "18f", 0.0757, 0.5223, 0.8615], ["Cl", "6c", 0, 0, 0.1236], ["Cl", "6c", 0, 0, 0.3144]]}}, "values": {"formation_energy_eV_per_atom": -0.544, "energy_above_hull_meV_per_atom": 399, "cohesive_energy_eV_per_atom": 3.34, "band_gap_eV": 0.95, "gap_is_direct": true, "least_direct_gap_eV": 0.95, "density_g_per_cm3": 2.38, "volume_Å3_per_atom": 10.25, "magnetic_order": "ferromagnetic", "kind_of_order_is_decided_in_this_method": false, "net_moment_μB_per_formula_unit": 1.0, "dimensions_of_bonding": 2, "is_polar": false, "nearest_neighbours_Å": {"N–H": 1.02, "O–Cl": 1.45, "Ru–N": 2.11, "H–Cl": 2.35, "Rb–O": 2.9}, "neighbours": {"Rb": "6 O at 2.90 Å and 2 Cl at 3.33 Å [RbO₆Cl₂ cube; 6 more Cl at 4.10 Å]", "Ru": "6 N at 2.11 Å [RuN₆ octahedron]", "O1": "1 Cl at 1.45 Å", "O2": "1 Cl at 1.45 Å and 1 Rb at 2.90 Å", "N": "3 H at 1.02 Å and 1 Ru at 2.11 Å", "H1 and H3": "1 N at 1.02 Å, facing 1 Cl at 2.35 to 2.41 Å (N–H···Cl 154 to 159°)", "H2": "1 N at 1.02 Å, facing 1 O at 2.22 Å (N–H···O 139°)", "Cl1": "6 H (3 at 2.35 and 3 at 2.41 Å) (bonded to other atoms) and 1 Rb at 3.33 Å", "Cl2": "4 O at 1.45 Å"}, "lowest_mixture_of_other_formulas": [{"formula": "H2O", "space_group": "R-3", "share_of_atoms": 0.553, "formation_energy_eV_per_atom": -1.067, "structure_is_from": "the Materials Project"}, {"formula": "NH4Cl", "space_group": "P-43m", "share_of_atoms": 0.158, "formation_energy_eV_per_atom": -0.706, "structure_is_from": "the Materials Project"}, {"formula": "N2", "space_group": "P4_2/mnm", "share_of_atoms": 0.132, "formation_energy_eV_per_atom": -0.047, "structure_is_from": "the Materials Project"}, {"formula": "Rb2RuCl6", "space_group": "I4/mmm", "share_of_atoms": 0.118, "formation_energy_eV_per_atom": -1.579, "structure_is_by_analogy": true}, {"formula": "RuO2", "space_group": "P4_2/mnm", "share_of_atoms": 0.04, "formation_energy_eV_per_atom": -1.236, "structure_is_from": "the Materials Project"}], "energy_above_that_mixture_meV_per_atom": 399}, "measured": ["Measured at 10 K: a = 7.090 Å and c = 27.351 Å (Figgis et al., Acta Crystallographica B, 1998; COD 2003158). The relaxed volume is 1.9% smaller. In the measured cell, the relaxed fractional coordinates put every atom but H within 0.04 Å of its measured place, and every H within 0.25 Å. A measured place of H is often rough, above all where it was found with X-rays, which hardly see H and put it too near the atom that it is bonded to."], "notes_on_the_results": {"notes": ["DFT reaches this structure both by itself and after a learned potential has taken the relaxation's first steps. No distortion of lower symmetry was looked for, except any that an order of spins or orbitals brings, so the crystal may be unstable against one.", "The strongest bonds, judged by their lengths, form layers and separate RuN₆H₁₈ groups, and the shortest contact between those is O–H at 2.22 Å. Between atoms other than H it is O–N at 2.98 Å.", "The formation energy is relative to bcc Rb, hcp Ru, O₂ molecules, N₂ molecules, H₂ molecules and Cl₂ molecules.", "Another structure of this formula, one from the Materials Project in space group R-3m, lies 1 meV per atom above the crystal, which counts as a tie, and has nearly the same volume.", "The relaxed crystal is itself among the listed phases, one from the Materials Project, and the Materials Project or the COD lists a sample in its space group.", "The magnetic order is undecided, since the lowest states are too close to rank with confidence.", "The band gap is direct, at the zone-boundary point k = (0, 0.5, 1). Both edges of the gap belong to the minority spin. Here k is in the reciprocal axes of the conventional cell."]}, "run_times": {"relaxation_and_ground_state": ["The learned potential PET-MAD, first guess at the structure, which DFT may not use (38 atoms): 22 s on 4 vCPUs (AMD EPYC).", "r²SCAN+rVV10 single point, 4 runs (spin-polarised): from 26 s (38 atoms, 25 k-points) to 46 s (38 atoms, 128 k-points) on 16 vCPUs (AMD EPYC), summing to 2.4 min.", "r²SCAN+rVV10 relaxation, 2 runs (38 atoms, spin-polarised): 3.3 min (49 k-points, 8 steps) and 5.3 min (4×4×4 k-mesh, 17 steps) on 16 vCPUs (AMD EPYC).", "r²SCAN+rVV10 single point, 6 runs: from 7 s (38 atoms, 4×4×4 k-mesh, light settings) to 45 s (76 atoms, 32 k-points, spin-polarised, light settings) on 16 vCPUs (AMD EPYC), summing to 2.1 min.", "r²SCAN+rVV10 relaxation, 3 runs (spin-polarised, 2 steps): from 16 s (38 atoms, 108 k-points) to 83 s (76 atoms, 64 k-points) on 16 vCPUs (AMD EPYC), summing to 1.9 min.", "r²SCAN+rVV10 single point with band energies, 2 runs (38 atoms, 128 k-points, spin-polarised): 20 s (bands at 16 k-points) and 37 s (bands at 69 k-points) on 16 vCPUs (AMD EPYC).", "Together these used 4.3 vCPU-hours."]}}